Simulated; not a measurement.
{"step": "CCCHO* + O* → CCCO* + OH*", "face": "Rh(100)", "about": "Part of a network of reactions for the thermal atomic layer deposition of Rh on itself. The slab was cut from the crystal at rev-vdW-DF2's lattice (a = 3.811 Å), and is 7.6 Å thick, with its lowest 60% of atoms held. In rev-vdW-DF2 its surface energy is 14% above that of the lowest face that was tried, (111). In rev-vdW-DF2's tests of this slab with Cl, CO and an adatom, a finer k-mesh than the energies' moved an energy of adsorption by up to 0.01 eV (0.6%), a wider cell (where the site was the same) by 0.007 eV (0.4%), and more held layers by 0.02 eV (1.1%), where the percentages are of those energies' mean size.", "method": "Plane-wave PAW DFT in our DFT code. rev-vdW-DF2 made the structures and vibrations, from starts that learned potentials proposed, and r²SCAN+rVV10, optB88-vdW and RPBE are single points on those structures. optB88-vdW is close kin to rev-vdW-DF2, so their agreement shows little, and RPBE has no dispersion, so it binds large fragments too weakly. A star marks what is adsorbed. Each fragment is alone in its cell on a clean face, where a film that grows is crowded and rough. Energies are electronic, with no zero-point energy unless they say so. The slab is Rh80, with its lowest 48 atoms held, in a cell of 1.16 nm² by 25 Å, with a dipole correction. Its k-mesh is 2×2 shifted for structures and 3×3 for energies, which are extrapolated from a Gaussian smearing of 0.2 eV. Each energy had a search for lower electronic states. rev-vdW-DF2's also tested for a magnet, and the other methods have spin only where it found one. Wavenumbers are with the slab held still, so by the reduced mass the stretch of a bond to one of its atoms is too low, by up to about half where that atom is much the lighter. Reactants and products are each at their lowest found, and apart, from runs that aren't among those timed here. Atoms count as bonded within 1.22 times the sum of their covalent radii plus 0.1 Å, and hollows of different stacking aren't told apart.", "search": "The learned potential PET-MAD began 18 scans and 40 guesses with the bonds half made, and refined the lowest, which it also tried at 24 other places. Another learned potential climbed from 32 copies of the lowest tops. DFT tried 2 of the lowest paths, and a lower one may exist. Moves between sites and conformers are taken to be faster than the step. One calculator jumped between all these structures, which is the likely cause of any warning on its trajectory's energy.", "known_errors": ["Against 15 barriers of small molecules on Ru, Rh, Ir and NiAl, derived from measurements (three are those of functionals that match molecular beams, one of them RPBE), the mean absolute error was 0.41 eV (46% of the mean size) in rev-vdW-DF2, 0.50 (55%) in r²SCAN+rVV10, 0.35 (39%) in optB88-vdW and 0.16 (18%) in RPBE. On average rev-vdW-DF2 put the 7 from the gas 0.56 eV (77%) too low, the 5 splittings on the surface 0.29 eV (31%) too low and the 3 recombinations 0.28 eV (22%) too high. In rev-vdW-DF2, 29 differences between them of over 0.2 eV (0.87 on average) were 58% off, and 86% had the right sign. So rev-vdW-DF2 missed our pass mark (0.2 eV and 25%, with differences under 50% off and 85% right in sign). RPBE met it. Trends between faces are barely tested. No measured case had a halogen, a precursor or a large ligand, or was on Mo or a silicide.", "A random 162 steps were searched again on PET-MAD alone, about three times as hard and from another seed. In rev-vdW-DF2 its top was over 0.1 eV lower (about 14% of a typical barrier) in 24, and that much higher in 11. Only 10 of the lower ones were converged saddles that lead to the products, and those were at most 0.5 eV lower.", "As a test of the program alone, VASP made r²SCAN+rVV10 single points on the same structures for 1099 steps of smaller fragments without spin. Its barriers differed from our DFT code's by a mean 0.004 eV (0.6% of their mean size), and by at most 0.03."], "outcome": "The top is a saddle that was converged on DFT's forces, with a negative curvature along its mode. DFT relaxations from its two sides gave the structures before and after it. Those could stop at 0.05 eV/Å, so either may be a shelf and no true minimum.", "top_above_the_reactants_eV": {"rev-vdW-DF2": 1.38, "r²SCAN+rVV10": 1.69, "optB88-vdW": 1.36, "RPBE": 0.98, "range": "0.71 eV, 52% of their mean size (0.33 eV without RPBE)"}, "reaction_energy_eV": {"rev-vdW-DF2": 0.08, "r²SCAN+rVV10": 0.17, "optB88-vdW": 0.04, "RPBE": -0.32, "range": "0.49 eV, 321% of their mean size (0.13 eV without RPBE)", "signs": "differ, but only by RPBE's"}, "rates": {"about": "By transition-state theory, at kT/h over the highest in free energy of the top and the two sides, with no tunnelling, diffusion or count of equivalent paths. Where two fragments meet, a constant is per site, and is to be multiplied by both coverages. The adsorbate's atoms vibrate harmonically on a rigid slab, with imaginary modes and those under 50 cm⁻¹ raised to that, which understates the entropy of what is loosely bound.", "°C": [200, 300, 400], "forward": {"rev-vdW-DF2_zero_point_change_to_the_top_eV": -0.15, "rev-vdW-DF2_prefactor_over_the_top_at_300_°C_per_s": "4.0e+13", "log10_rate_constant_per_s": {"rev-vdW-DF2": [0.4, 2.8, 4.4], "r²SCAN+rVV10": [-2.9, 0.0, 2.1], "optB88-vdW": [0.6, 3.0, 4.6], "RPBE": [4.6, 6.3, 7.4], "range": [7.5, 6.3, 5.3], "range_without_RPBE": [3.5, 3.0, 2.5]}}, "backward": {"rev-vdW-DF2_zero_point_change_to_the_top_eV": -0.16, "rev-vdW-DF2_prefactor_over_the_top_at_300_°C_per_s": "6.6e+12", "log10_rate_constant_per_s": {"rev-vdW-DF2": [0.6, 2.7, 4.3], "r²SCAN+rVV10": [-1.7, 0.8, 2.6], "optB88-vdW": [0.4, 2.6, 4.1], "RPBE": [0.6, 2.7, 4.3], "range": [2.3, 1.9, 1.7], "range_without_RPBE": [2.3, 1.9, 1.7]}}}, "in_rev-vdW-DF2": {"apart": {"CCCHO*": "C to 4 Rh; C to 2 Rh; C to 1 Rh; O to 2 Rh", "O*": "O to 4 Rh", "CCCO*": "C to 4 Rh; C to 2 Rh; C to 1 Rh", "OH*": "O to 2 Rh"}, "along_the_path": {"before": {"eV_against_the_top_on_the_structures_mesh": -0.75, "parting_C3–H4_Å": 1.11, "forming_H4–O6_Å": 2.39, "bonded": "C to 4 Rh; C to 2 Rh; O to 2 Rh"}, "top": {"eV_against_the_top_on_the_structures_mesh": 0.0, "parting_C3–H4_Å": 1.39, "forming_H4–O6_Å": 1.19, "bonded": "C to 4 Rh; C to 2 Rh; O to 2 Rh"}, "after": {"eV_against_the_top_on_the_structures_mesh": -1.01, "parting_C3–H4_Å": 2.58, "forming_H4–O6_Å": 0.98, "bonded": "C to 4 Rh; C to 2 Rh; O to 2 Rh"}}, "at_the_top": {"bonds_to_the_slab_Å": {"C1–Rh(s)": [1.98, 1.98, 2.37, 2.37], "C2–Rh(s)": [2.07, 2.07], "O6–Rh(s)": [1.99, 1.99]}, "own_bonds_Å": {"C1–C2": 1.4, "C2–C3": 1.42, "C3–H4": 1.39, "C3–O5": 1.2, "H4–O6": 1.19}, "bader_charge_e": -1.04, "bader_charges_e": {"C1": -0.28, "C2": -0.23, "C3": 0.89, "H4": 0.38, "O5": -0.98, "O6": -0.81}, "work_function_eV": {"clean": 5.37, "with_it": 5.74}, "d_band_centre_of_the_bonded_atoms_when_clean_eV": -1.69, "largest_move_of_a_slab_atom_Å": 0.1, "wavenumbers_cm-1": "1287i 32 117 187 264 294 320 328 372 418 437 526 686 853 1032 1233 1317 1737", "structure_Å": "C1 0.00 0.00 1.05; C2 1.30 0.00 1.57; C3 2.10 0.00 2.74; H4 3.39 0.00 2.21; O5 1.93 0.01 3.93; O6 4.36 0.00 1.50; Rh(s) -1.08 1.36 0.09; Rh(s) -1.08 -1.36 0.09; Rh(s) 1.65 1.38 0.07; Rh(s) 1.65 -1.38 0.07; Rh(s) 4.34 1.40 0.09; Rh(s) 4.34 -1.40 0.09"}}, "run_times": ["a search for a fragment's poses with the learned potential PET-MAD (85 atoms): 719 s on 16 vCPUs (Intel Xeon).", "a search for a step's saddles with the learned potential PET-MAD (86 atoms): 1,353 s on 16 vCPUs (AMD EPYC).", "rev-vdW-DF2 search for a saddle and its ends in our DFT code, with the learned potential PET-MAD choosing the steps, 2 runs (86 atoms): 962 to 1,134 s each on 16 vCPUs (Intel Xeon).", "rev-vdW-DF2 relaxation of a slab in our DFT code (80 atoms): 67 s on 16 vCPUs (Intel Xeon).", "rev-vdW-DF2 single point on a slab in our DFT code, with a search for lower electronic states, 3 runs (80 to 86 atoms): 36 to 1,360 s each on 16 vCPUs (AMD EPYC, Intel Xeon).", "r²SCAN+rVV10 single point on a slab in our DFT code, with a search for lower electronic states, 2 runs (80 to 86 atoms): 157 to 210 s each on 16 vCPUs (AMD EPYC).", "optB88-vdW single point on a slab in our DFT code, with a search for lower electronic states, 2 runs (80 to 86 atoms): 70 to 129 s each on 16 vCPUs (AMD EPYC, Intel Xeon).", "RPBE single point on a slab in our DFT code, with a search for lower electronic states, 2 runs (80 to 86 atoms): 59 to 153 s each on 16 vCPUs (AMD EPYC, Intel Xeon).", "searches for saddles and their ends with a learned potential, and not DFT (86 atoms): 25 s on one shared H100.", "rev-vdW-DF2 force constants of an adsorbate by finite differences in our DFT code (86 atoms): 1,040 s on 16 vCPUs (AMD EPYC)."]}